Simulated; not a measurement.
{"formula": "SrWO4", "space_group": "I4_1/a", "property": "the electronic and static permittivities, Born charges and optical vibrations at Γ", "method": {"name": "the dielectric response, starting from the crystal as relaxed in RPBE", "program": "our DFT code", "run_in": "RPBE", "as_run": ["Our DFT code calculated the response to a field and the vibrations at Γ by perturbation theory in RPBE, for the relaxed crystal."], "by_quantity": ["birefringence: RPBE, of the electrons alone, at long wavelengths; in size", "refractive index: RPBE, of the electrons alone, at long wavelengths"], "in_general": "Perturbation theory gives the electronic permittivity and, except in most magnets, the Born charges. Where it can't take the ground state's functional, another stands in. Harmonic vibrations give the ions' part. Against measurements, r²SCAN's electronic permittivity was typically 5% off (HSE06's 2%), at worst 31% high or 66% low, and the top frequency 3%. Across 120 crystals, r²SCAN's static permittivity was typically 4% off below 20, and 21% above. Our DFT code gives the electrons' response and force constants. A repeat uses VASP. Our own scripts take slopes where runs give only forces or Berry phases, impose symmetry and sum rules, find the modes, and apply Gonze and Lee's formulas."}, "notes": ["Our DFT code calculated the response to a field and the vibrations at Γ by perturbation theory in RPBE, for the relaxed crystal."], "structure": {"origin_choice": 2, "cell": {"a": 5.571, "c": 12.424}, "sites": [["Sr", "4a", 0, 0.25, 0.125], ["W", "4b", 0, 0.25, 0.625], ["O", "16f", 0.1299, 0.0131, 0.7049]], "relaxed_in": "RPBE", "starting_structure": "a calculated one from the Materials Project"}, "values": {"electronic_permittivity": 3.28, "static_permittivity": 10.7, "refractive_index": 1.812, "birefringence": 0.005, "lowest_optical_vibration_at_Γ_in_cm⁻¹": 76, "highest_vibration_at_Γ_without_the_longitudinal_shift_in_cm⁻¹": 891, "highest_vibration_at_Γ_with_the_longitudinal_shift_in_cm⁻¹": 891}, "notes_on_the_results": {"notes": ["Electronic permittivity ε∞, with the ions held: 3.28 in the plane of a and b and 3.30 along c, with a mean of 3.28. Well below the gap and above the vibrations, the mean gives a refractive index of 1.812, and the birefringence is 0.005, with the higher index for a field along c.", "Born charges in e, as means over directions: Sr +2.88, W +3.85, O −1.68 (principal values −3.06, −1.07 and −0.93).", "Static permittivity, with the ions free and the cell held: 11.2 in the plane of a and b and 9.65 along c, with a mean of 10.7. Of the 7.41 that the ions add to the mean, 4.26 comes from the vibration at 110 cm⁻¹ (kinetic energy 74% Sr and 19% W) and 1.44 from that at 106 cm⁻¹ (73% Sr and 23% W). The polar vibrations' mean frequency, weighted by what each adds and taken over inverse squares, is 122 cm⁻¹.", "Optical vibrations at Γ, without the longitudinal shift, run from 76 to 891 cm⁻¹, and number 33. The lowest one's kinetic energy is 81% W and 16% O, and the highest one's 100% O. With the field that a long polar wave brings, the polar vibrations reach 860 cm⁻¹ at most, so the highest frequency is still the 891 of one that isn't polar."]}, "run_times": {"this_calculation": ["Our DFT code, RPBE DFPT Γ-point phonons, permittivity and Born charges with their ground state (12 atoms, 4×4×4 k-mesh, 4×4×4 k-mesh for the density and further k-points of its own for the field's response): 42 s on 16 vCPUs (Intel Xeon)."]}}